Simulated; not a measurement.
{"formula": "MgB2C2", "space_group": "Cmce", "property": "surface energy and band edges", "of": {"face": "(0 0 1)", "termination": "half a plane of Mg, with BC3 at 1.71 Å, B6C2 at 1.89 Å and BC3 at 2.07 Å beneath it as cut"}, "method": {"name": "r²SCAN on a slab, with HSE06 for the band edges that are marked so", "program": "dft", "known_error": "In our tests on ten faces, ionisation energies were on average 0.4 eV off in HSE06 and 0.8 in r²SCAN, and up to 1.1 and 1.7 too low (MgO), and seven faces' affinities 0.3 and 0.4 eV off on average, and up to 0.9 and 1.2; the surface energy is untested."}, "notes": ["The band edges given are the crystal's own.", "The surface stress is rough: in our test on one face of a metal, it went from 0.8 to 1.9 N/m with the mesh and the thickness.", "The cut leaves half of one plane on each side, and a face that ends in a whole plane can have very different values.", "The slab is bare and stoichiometric. A learned potential (PET-OMat) chose its cut and starting positions, from which r²SCAN relaxed it, with its middle held. A reconstruction may have been missed.", "The remaining notes are on the crystal's structure and ground state.", "The gap in r²SCAN is typically 20 to 30% too narrow, by our tests."], "caution": "Some of these results are doubtful; see the notes after them.", "structure": {"cell": {"a": 10.881, "b": 9.429, "c": 7.413}, "sites": [["Mg", "8d", 0.1523, 0, 0], ["Mg", "8f", 0, 0.221, 0.4893], ["B", "8e", 0.25, 0.0941, 0.25], ["B", "8f", 0, 0.0883, 0.2242], ["B", "16g", 0.1278, 0.1592, 0.7448], ["C", "8e", 0.25, 0.4267, 0.25], ["C", "8f", 0, 0.0795, 0.7696], ["C", "16g", 0.1245, 0.1746, 0.2238]], "relaxed_in": "r²SCAN", "starting_structure": "a calculated one from the Materials Project", "slab": {"atoms": 120, "thickness_A": 22.2, "surface_cell": {"a": 7.2, "b": 7.2, "gamma": 98.2}}}, "values": {"surface_energy_J_per_m2": 1.65, "ionisation_energy_eV": 3.76, "electron_affinity_eV": 2.47, "ionisation_energy_hse06_eV": 3.74, "electron_affinity_hse06_eV": 1.85, "work_function_eV": 3.74, "gap_at_face_eV": 0.0, "tensile_surface_stress_averaged_over_directions_N_per_m": 0.9, "outer_atoms_move_out_from_slab_middle_A": {"Mg": -0.15}}, "ground_state": {"method": "r²SCAN", "program": "dft", "energy_above_hull_meV_per_atom": 0, "magnetic_order": "none"}, "notes_on_the_results": {"notes": ["The face has states of its own at the Fermi level. Moments or a larger reconstruction could open a gap and lower the energy.", "HSE06 was run on a mesh that is coarse for a slab with no gap, so its band edges are less sure.", "HSE06 changes the step in potential across the face by 0.5 eV, far more than usual, so its band edges are less sure.", "The cut breaks 23.4 Mg–C (2.25 to 2.49 Å) bonds per nm², besides 3.9 Mg–B (2.31 Å) contacts, for the two new faces together."]}, "run_times": {"this_property": ["The learned potential PET-OMat, first guess at the structure, which DFT may not use (40 atoms): 14 s on 4 vCPUs (AMD EPYC).", "The learned potential PET-OMat, screening and relaxations of candidate slabs, 5 runs: from 9 s (at most 128 atoms) to 11 min (at most 200 atoms, 5 faces) on 16 vCPUs (AMD EPYC), summing to 24 min.", "r²SCAN relaxation in a fixed cell, 10 runs (cell with vacuum): from 15 s (80 atoms, 9 k-points, 6 steps) to 8.0 min (240 atoms, 18 k-points, 5 steps) on 16 vCPUs, summing to 22 min.", "r²SCAN single point, 15 runs: from 11 s (80 atoms, 6 k-points, cell with vacuum) to 4.0 min (160 atoms, 32 k-points, cell with vacuum) on 16 vCPUs, summing to 19 min.", "r²SCAN single point (40 atoms, 30 k-points): 12 s on 4 vCPUs (AMD EPYC).", "HSE06 single point with band energies (40 atoms, 48 k-points, bands at 3 k-points): 1.8 min on 16 vCPUs (Intel Xeon).", "r²SCAN single point with band energies, 2 runs (40 atoms, bands at 1 k-point): 7 s (3×3×3 k-mesh) and 10 s (48 k-points) on 4 vCPUs (AMD EPYC).", "r²SCAN single point with band energies, 3 runs (bands at 17 k-points, cell with vacuum): from 73 s (120 atoms, 6 k-points) to 4.9 min (240 atoms, 32 k-points) on 16 vCPUs, summing to 8.4 min.", "HSE06 single point, 4 runs (cell with vacuum): from 71 s (80 atoms, 9 k-points) to 16 min (160 atoms, 6 k-points) on 16 vCPUs, summing to 24 min.", "Together these used 27 vCPU-hours.", "These runs were for 4 cuts of its faces together."]}}